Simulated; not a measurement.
{"formula": "TlMnCrSe3", "space_group": "P2_1/m", "property": "Bader charges", "method": {"name": "r²SCAN, with Bader's analysis of the density", "program": "our DFT code", "known_error": "In our tests on over 100 crystals, our DFT code's and VASP's mean charges of an element differed by 0.01 e in the median, and by about 0.3 e at most, in perchlorates, where our DFT code's match a calculation with all the electrons."}, "notes": ["Sites are numbered by element in the order of the structure's list, and are given only where an element's atoms differ by 0.05 e or more.", "A Bader charge is not an oxidation state: in a salt it's usually smaller, and in an alloy it also counts how the atoms share the space.", "Our own script averages the atoms' charges, and gives any maximum of the density on a bond between two like atoms of a non-metal or metalloid to those atoms.", "The values leave out spin–orbit coupling.", "The remaining notes are on the crystal's structure and ground state.", "r²SCAN can choose the wrong magnetic order, or give one to a crystal that really has none."], "caution": "The crystal's structure or ground state is in some doubt; see the notes after the results.", "values": {"mean_charges_e": {"Tl": 0.61, "Mn": 0.99, "Cr": 1.24, "Se": -0.95}, "charges_of_unlike_sites_e": {"Se1": -0.97, "Se2": -1.04, "Se3": -0.83}, "mean_basin_volumes_Å3": {"Tl": 31.5, "Mn": 13.1, "Cr": 11.2, "Se": 30.1}}, "structure": {"cell": {"a": 8.352, "b": 3.862, "c": 9.792, "beta": 111.62}, "sites": [["Tl", "2e", 0.2684, 0.25, 0.2569], ["Mn", "2e", 0.4265, 0.25, 0.8858], ["Cr", "2e", 0.8244, 0.25, 0.3591], ["Se", "2e", 0.3789, 0.25, 0.6245], ["Se", "2e", 0.7345, 0.25, 0.0632], ["Se", "2e", 0.9699, 0.25, 0.6324]], "relaxed_in": "r²SCAN", "starting_structure": "a calculated one from the Open Quantum Materials Database"}, "ground_state": {"method": "r²SCAN", "program": "our DFT code", "energy_above_hull_meV_per_atom": 18, "magnetic_order": "antiferromagnetic"}, "notes_on_the_results": {"notes": ["The remaining notes are on the crystal's structure and ground state.", "Without a U, the gap in r²SCAN of a compound with moments on an open d shell can be several times too narrow."]}, "run_times": {"this_property": ["Our DFT code, r²SCAN single point with Bader charges (24 atoms, 80 k-points, spin-polarised): 2.5 min on 16 vCPUs (Intel Xeon)."]}}